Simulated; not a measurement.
{"formula": "MgInAlO4", "space_group": "P4_122", "property": "refractive index and optical absorption", "method": {"name": "r²SCAN by independent particles, moved to HSE06's gap, without excitons, local fields, phonons or spin–orbit coupling", "program": "dft", "known_error": "In our tests on 54 crystals with direct gaps over 1.2 eV, it missed the refractive index measured below the gap by 3% on average, while Abbe numbers were about a quarter too high, and absorption near the edge was often only half the measured."}, "notes": ["The remaining notes are on the crystal's structure and ground state.", "The gap in r²SCAN is typically 20 to 30% too narrow, by our tests."], "structure": {"cell": {"a": 5.989, "c": 8.459}, "sites": [["Mg", "4a", 0, 0.2339, 0], ["In", "4b", 0.5, 0.2348, 0], ["Al", "4c", 0.249, 0.249, 0.375], ["O", "8d", 0.0095, 0.2423, 0.2461], ["O", "8d", 0.244, 0.4964, 0.0063]], "relaxed_in": "r²SCAN", "starting_structure": "a calculated one from the Open Quantum Materials Database"}, "values": {"refractive_index_at_long_wavelengths": 1.79, "electronic_permittivity": 3.22, "refractive_index_at_589_nm": 1.82, "birefringence_at_long_wavelengths": 0.002, "birefringence_at_589_nm": 0.002, "abbe_number": 46, "onset_of_direct_absorption_at_1_per_μm_eV": 4.95, "onset_above_band_gap_eV": 0.41, "onset_of_direct_absorption_at_10_per_μm_eV": 5.56, "direct_absorption_at_589_nm_per_μm": 0, "efficiency_of_an_ideal_solar_cell_0.5_μm_thick_by_direct_absorption_percent": 0.0}, "ground_state": {"method": "r²SCAN", "program": "dft", "energy_above_hull_meV_per_atom": 77, "magnetic_order": "none"}, "notes_on_the_results": {"notes": ["Every transition is moved up by 0.96 eV, which makes the least direct gap 4.55 eV, as in HSE06. That is also its band gap.", "The transition across r²SCAN's least direct gap, at Γ, is weak: its Kane energy 2|p|²/m is 0.05 eV, as a mean over polarisations (0.00 across c and 0.14 along c). The first transition at that point whose mean Kane energy is 1 eV or more lies 0.39 eV higher.", "Direct absorption that is under 1 per μm, but can still matter in a thick piece, begins at the least direct gap of 4.55 eV.", "Some polarisation reaches 1 per μm at 4.94 eV, and at 5.02 eV all of them do, a spread of 0.09 eV. By axis, it is first reached at 5.02 eV across c and 4.94 eV along c.", "Up to 12 eV, the mean ε₂, smoothed by 0.1 eV, has peaks of 3.7 at 9.7 eV and 3.6 at 10.6 eV.", "The onsets share the error of HSE06's gap. In our tests on crystals other than halides to which it gave 4 to 6 eV, HSE06 missed 14 measured band gaps by 0.4 eV on average, nearly always too narrow, and 28 edges of absorption by as much, either way."]}, "run_times": {"this_property": ["HSE06 single point (28 atoms, 32 k-points): 19 s on 16 vCPUs (AMD EPYC).", "r²SCAN single point with independent-particle optics (28 atoms, 64 k-points, 172 bands, k·p interpolation between the k-points): 80 s on 4 vCPUs (Intel Xeon).", "r²SCAN single point with independent-particle optics (28 atoms, 64 k-points, 1 k-point for the optics, 44 empty bands): 31 s on 4 vCPUs (Intel Xeon).", "Together these used 12 vCPU-minutes."]}}